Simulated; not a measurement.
{"formula": "Mg2InSbN4", "space_group": "Pmn2_1", "property": "point defect", "of": {"defect": "Sn on In's site"}, "method": {"name": "r²SCAN supercell at one k-point, searched from several starting structures in PBEsol, corrected for its size, and set against HSE06's band edges", "program": "VASP 6.6.1, with our DFT code for the band edges and the permittivity, and pydefect 0.10.1 for the correction", "known_error": "Twenty donors' levels were 0.15 eV from measured ones on average, but the seven deeper than 0.1 eV were 0.4 off and the worst 1.4; formation energies were 0.5 eV off for Schottky and Frenkel pairs, nearly all in halides, and a like calculation of neutral oxygen vacancies was 0.8 eV off."}, "notes": ["Charges from +1 to −1 were calculated, in a supercell of 64 atoms whose images lie 10.6 Å apart. There, at one mean-value k-point, away from Γ, VASP relaxed eleven defect structures with PBEsol, and then, with r²SCAN, the best at each charge that the defect held. A relaxation stops, often at its first step in the second functional, once it is predicted to gain under 4 meV more in the first or 8 meV in the second, and that gain is counted. One that runs out of steps may have up to 50 meV left. The size correction (after Kumagai and Oba) uses a static permittivity of 8.4 to 10.4 by axis.", "Only the nearest neighbours are listed, so longer bonds may be left out.", "The remaining notes are on the crystal's structure and ground state.", "The gap in r²SCAN is typically 20 to 30% too narrow, by our tests."], "caution": "Some of these results are doubtful; see the notes after them.", "values": {"host_band_gap_eV": 2.24, "stable_charges": [1, 0], "transition_levels": [{"charges": "+1/0", "above_valence_band_eV": 2.21, "below_conduction_band_eV": 0.03, "kind": "shallow donor"}], "formation_energy_with_fermi_level_at_valence_band_top_eV": {"+1": -1.58, "0": 0.63}, "formation_energy_with_fermi_level_in_mid_gap_eV": -0.46, "growth_for_these_energies": {"chemical_potentials_from_elements_at_0_K_eV": {"Sn": -0.47, "In": -0.39}, "in_equilibrium_with": ["solid InSb from the Materials Project", "solid Mg₃N₂ from the Materials Project", "solid Mg₂SbN₃ from the Materials Project", "solid MgSnN₂ from the Materials Project"]}}, "structure": {"cell": {"a": 6.831, "b": 5.943, "c": 5.486}, "sites": [["Mg", "4b", 0.2492, 0.167, 0], ["In", "2a", 0, 0.3351, 0.4989], ["Sb", "2a", 0, 0.6701, 0.9952], ["N", "2a", 0, 0.349, 0.1022], ["N", "2a", 0, 0.6779, 0.632], ["N", "4b", 0.2355, 0.8337, 0.1177]], "relaxed_in": "r²SCAN", "starting_structure": "a calculated one from the Alexandria database"}, "ground_state": {"method": "r²SCAN", "program": "our DFT code", "energy_above_hull_meV_per_atom": 7, "magnetic_order": "none"}, "notes_on_the_results": {"notes": ["Aligned by the mean electrostatic potential, HSE06's valence-band top lies 0.54 eV below r²SCAN's, and its conduction-band bottom 0.16 eV above r²SCAN's, whose gap is 1.55 eV with the supercell's settings. These values leave out spin–orbit coupling, which hardly changes the ground state's gap. Unless it is said below, a deep level stays put while those edges move, so its depth changes by that edge's shift.", "The level (+1/0) is shallow: no deeper state of its electron was found by a search that began in PBEsol, and a hydrogen-like model with a calculated band mass of 0.18 free-electron masses binds it by roughly 0.028 eV.", "At a charge of +1, it has 4 N at 2.09 Å, where In had 4 N at 2.17 Å.", "By these energies the crystal can't form from N₂ at 1000 K and 1 bar (−1.03 eV for N), so, of the growths that its competing phases allow, the one that needs the least of that gas is taken, whether or not it is the best. These energies put the crystal 1 meV per atom above its competing phases of other formulas, which is within the functional's error, so it is taken as level with them, which narrows the chemical potentials' range or fixes them.", "At a charge of −1 the extra electrons spread widely from each of the search's usual starting structures that settled in PBEsol, whose conduction band lies too low. So four distorted starting structures were relaxed again at a k-point where that band lies 0.92 eV higher. The lowest structure that kept those electrons localised was relaxed in r²SCAN at the usual k-point, but gave no such state there. A DX centre isn't ruled out.", "With the Fermi level less than 1.58 eV above the valence-band top its energy is below zero, so it would form until it had pushed the Fermi level back."]}, "run_times": {"this_property": ["Our DFT code, r²SCAN single point (16 atoms, 48 k-points): 11 s on 4 vCPUs (AMD EPYC).", "Our DFT code, HSE06 single point (16 atoms, 54 k-points): 61 s on 16 vCPUs (AMD EPYC).", "Our DFT code, r²SCAN single point with band energies (16 atoms, 108 k-points, bands at 4 k-points): 18 s on 4 vCPUs (AMD EPYC).", "Our DFT code, r²SCAN DFPT Γ-point phonons, permittivity and Born charges with their ground state (16 atoms, 72 k-points, 336-point k-mesh for the density and further k-points of its own for the field's response): 2.9 min on 16 vCPUs (AMD EPYC).", "pydefect, finite-size charge corrections, 11 runs: 2 to 4 s each on 4 vCPUs (AMD EPYC), summing to 28 s.", "Its runs, timed or not, include those on the perfect crystal, and any on an element, but not those behind its hull of competing phases."]}}